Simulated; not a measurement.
{"formula": "HgAsO3", "space_group": "P-31m", "property": "effective masses", "method": {"name": "r²SCAN without spin–orbit coupling or phonons, as the bare bands' conductivity masses, averaged over each edge's carriers at 300 K", "program": "The DFT code and BoltzTraP2 26.3.1", "known_error": "In our tests against HSE06 with spin–orbit coupling, r²SCAN's mean masses were 8% off for the electrons of 12 semiconductors and 13% off for the holes of nine, which were mostly too light."}, "notes": ["A carrier's mass is the harmonic mean over directions.", "The distance to the next band is the least at one k-point, among the states within 0.1 eV of the edge.", "Coordinates of k are in the reciprocal axes of the conventional cell.", "The remaining notes are on the crystal's structure and ground state.", "The gap in r²SCAN is typically 20 to 30% too narrow, by our tests."], "structure": {"cell": {"a": 4.861, "c": 7.677}, "sites": [["Hg", "2e", 0, 0, 0.3335], ["As", "2c", "1/3", "2/3", 0], ["O", "6k", 0.3783, 0, 0.1335]], "relaxed_in": "r²SCAN", "starting_structure": "a calculated one from the Materials Project"}, "values": {"electron_mass_mₑ": 0.22, "electron_masses_by_direction_mₑ": {"in the ab plane": 0.29, "along c": 0.15}, "electron_density_of_states_mass_mₑ": 0.23, "effective_density_of_conduction_states_at_300_K_per_cm3": 2.8e+18, "conduction_bottom_at": "A", "distance_to_the_next_conduction_band_eV": 3.65, "hole_mass_mₑ": 0.8, "hole_masses_by_direction_mₑ": {"in the ab plane": 1.9, "along c": 0.37}, "hole_density_of_states_mass_mₑ": 1.6, "effective_density_of_valence_states_at_300_K_per_cm3": 5.2e+19, "valence_top_at": "near k = (0.67, −0.33, 0.23)", "distance_to_the_next_valence_band_eV": 0.77}, "ground_state": {"method": "r²SCAN", "program": "dft", "energy_above_hull_meV_per_atom": 0, "magnetic_order": "none"}, "run_times": {"this_property": ["r²SCAN single point with band energies, 3 runs (10 atoms, 75 k-points): from 6 s (bands at 1 k-point) to 11 s (bands at 62 k-points) on 4 vCPUs (Intel Xeon), summing to 28 s.", "r²SCAN single point with band energies, 4 runs (10 atoms, 75 k-points): from 5 s to 9 s (both of those: bands at 320 k-points) on 16 vCPUs, summing to 26 s.", "BoltzTraP2, band interpolation and Boltzmann transport (10 atoms, 2 bands, 558 irreducible k-points): 31 s on 4 vCPUs (AMD EPYC).", "Together these used 11 vCPU-minutes."]}}